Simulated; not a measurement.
{"series": "Ar through sheets with two chalcogen vacancies, one in each face and as close as they can be", "what_changes": "the sheet", "about": "These values are gathered from the members' own records, and the series may have further members that aren't given here. A pair of members is compared in the methods that have both. The methods disagree on it if two put it in opposite orders, each by more than any stated margin, and it's otherwise too close to tell if one is within that margin. Signs are counted likewise. A percentage is null where the mean size is within the margin. Agreement between methods doesn't show that they're right.", "quantities": [{"quantity": "the highest saddle on the lowest way through that was found, over the free gas and the empty sheet (negative where it's no barrier to a molecule that comes from the gas), in eV", "methods_and_checks": ["Plane-wave PAW DFT in VASP 6.6.1, on a neutral, free-standing sheet. r²SCAN+rVV10 (in TaS₂ and NbS₂, rev-vdW-DF2) relaxed the minima and paths, which the learned potential PET-MAD-S 1.6 proposed, and the other functionals are single points at its structures. Energies are static, with no zero-point terms. This kind missed four of its five marks against measurements, in r²SCAN+rVV10, one of them only for want of two rates. The barriers out of bilayer silica's cage for Ar, Kr and Xe are 1% under, 11% over and 22% over those that we infer from release temperatures on Ru (Zhong et al., Adv. Funct. Mater. 29, 1806583), so their rise from Ar to Xe is 57% too steep. Ten wells on graphene are 19% deeper in all than values scaled from graphite's, and neon's twice as deep. Three wells' heights are within 4%. Of twelve measured limits on rates through perfect sheets, ten are met, and for two we have no rate. We found no measured barrier for a known vacancy, boundary or hole, so those are unchecked. The search can miss a lower path or minimum. Eight random cases were searched again, harder and from another seed: seven gave the same within 2 meV, and one a top 16% higher. In cells 1.8 times as large, three cases on graphene and h-BN had tops and wells within 7%. The other functionals are at the main one's lattice constant, so part of their spread is strain. In graphene and h-BN, RPBE gains about 0.8 eV for each Å by which the sheet's bonds lengthen in all, which can be most of a low barrier, and rev-vdW-DF2 a third of that. On the chalcogenides that turns the relaxations' noise into up to 0.01 eV, or all of helium's well. "], "members": [{"member": "monolayer 1H-MoS₂", "r²SCAN+rVV10": 6.24, "HSE06+D3(BJ)": 5.49, "rev-vdW-DF2": 6.16, "RPBE+D3(0)": 6.77}, {"member": "monolayer 1H-WSe₂", "r²SCAN+rVV10": 5.52, "HSE06+D3(BJ)": 5.06, "rev-vdW-DF2": 5.55, "RPBE+D3(0)": 6.16}, {"member": "monolayer 1H-WS₂", "note": "The top of the path lies at 7.72 eV from the free guest in r²SCAN+rVV10's final single points on the coarser mesh, but at 7.35 on the quicker settings, so either the softer datasets matter that much, or one of those runs is in another state.", "r²SCAN+rVV10": 7.79, "HSE06+D3(BJ)": 7.39, "rev-vdW-DF2": 7.68, "RPBE+D3(0)": 8.3}], "agreement": {"margin": 0.05, "all methods": {"on_each_member's_sign": {"agree": 3, "disagree": 0}, "on_each_pair's_order": {"agree": 3, "disagree": 0}}, "HSE06+D3(BJ) against r²SCAN+rVV10": {"on_each_member's_sign": {"agree": 3, "disagree": 0}, "on_each_pair's_order": {"agree": 3, "disagree": 0}, "mean_difference": -0.537, "mean_absolute_difference_as_percent_of_the_mean_size": 8.2, "mean_absolute_difference_in_changes_between_members_as_percent_of_their_mean_size": 15.4}, "rev-vdW-DF2 against r²SCAN+rVV10": {"on_each_member's_sign": {"agree": 3, "disagree": 0}, "on_each_pair's_order": {"agree": 3, "disagree": 0}, "mean_difference": -0.0533, "mean_absolute_difference_as_percent_of_the_mean_size": 1.1, "mean_absolute_difference_in_changes_between_members_as_percent_of_their_mean_size": 6.2}, "RPBE+D3(0) against r²SCAN+rVV10": {"on_each_member's_sign": {"agree": 3, "disagree": 0}, "on_each_pair's_order": {"agree": 3, "disagree": 0}, "mean_difference": 0.56, "mean_absolute_difference_as_percent_of_the_mean_size": 8.6, "mean_absolute_difference_in_changes_between_members_as_percent_of_their_mean_size": 5.7}}}, {"quantity": "the lowest unbonded minimum that was found at the opening before any hump of the way through, from above, over the free gas and the empty sheet (negative where it binds), in eV", "methods_and_checks": ["Plane-wave PAW DFT in VASP 6.6.1, on a neutral, free-standing sheet. r²SCAN+rVV10 (in TaS₂ and NbS₂, rev-vdW-DF2) relaxed the minima and paths, which the learned potential PET-MAD-S 1.6 proposed, and the other functionals are single points at its structures. Energies are static, with no zero-point terms. This kind missed four of its five marks against measurements, in r²SCAN+rVV10, one of them only for want of two rates. The barriers out of bilayer silica's cage for Ar, Kr and Xe are 1% under, 11% over and 22% over those that we infer from release temperatures on Ru (Zhong et al., Adv. Funct. Mater. 29, 1806583), so their rise from Ar to Xe is 57% too steep. Ten wells on graphene are 19% deeper in all than values scaled from graphite's, and neon's twice as deep. Three wells' heights are within 4%. Of twelve measured limits on rates through perfect sheets, ten are met, and for two we have no rate. We found no measured barrier for a known vacancy, boundary or hole, so those are unchecked. The search can miss a lower path or minimum. Eight random cases were searched again, harder and from another seed: seven gave the same within 2 meV, and one a top 16% higher. In cells 1.8 times as large, three cases on graphene and h-BN had tops and wells within 7%. The other functionals are at the main one's lattice constant, so part of their spread is strain. In graphene and h-BN, RPBE gains about 0.8 eV for each Å by which the sheet's bonds lengthen in all, which can be most of a low barrier, and rev-vdW-DF2 a third of that. On the chalcogenides that turns the relaxations' noise into up to 0.01 eV, or all of helium's well. "], "members": [{"member": "monolayer 1H-MoS₂", "r²SCAN+rVV10": -0.149, "HSE06+D3(BJ)": -0.189, "rev-vdW-DF2": -0.132, "RPBE+D3(0)": -0.134}, {"member": "monolayer 1H-WSe₂", "r²SCAN+rVV10": -0.153, "HSE06+D3(BJ)": -0.194, "rev-vdW-DF2": -0.147, "RPBE+D3(0)": -0.165}, {"member": "monolayer 1H-WS₂", "r²SCAN+rVV10": -0.15, "HSE06+D3(BJ)": -0.186, "rev-vdW-DF2": -0.141, "RPBE+D3(0)": -0.155}], "agreement": {"margin": 0.02, "all methods": {"on_each_member's_sign": {"agree": 3, "disagree": 0}, "on_each_pair's_order": {"agree": 0, "disagree": 0, "too_close_to_tell": 3}}, "HSE06+D3(BJ) against r²SCAN+rVV10": {"on_each_member's_sign": {"agree": 3, "disagree": 0}, "on_each_pair's_order": {"agree": 0, "disagree": 0, "too_close_to_tell": 3}, "mean_difference": -0.039, "mean_absolute_difference_as_percent_of_the_mean_size": 25.9, "mean_absolute_difference_in_changes_between_members_as_percent_of_their_mean_size": null}, "rev-vdW-DF2 against r²SCAN+rVV10": {"on_each_member's_sign": {"agree": 3, "disagree": 0}, "on_each_pair's_order": {"agree": 0, "disagree": 0, "too_close_to_tell": 3}, "mean_difference": 0.0107, "mean_absolute_difference_as_percent_of_the_mean_size": 7.1, "mean_absolute_difference_in_changes_between_members_as_percent_of_their_mean_size": null}, "RPBE+D3(0) against r²SCAN+rVV10": {"on_each_member's_sign": {"agree": 3, "disagree": 0}, "on_each_pair's_order": {"agree": 0, "disagree": 0, "too_close_to_tell": 3}, "mean_difference": -0.000667, "mean_absolute_difference_as_percent_of_the_mean_size": 7.1, "mean_absolute_difference_in_changes_between_members_as_percent_of_their_mean_size": null}}}]}